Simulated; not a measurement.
{"material": "Ni(111) on BaO(110) (rock salt structure)", "family": "metal films on oxides and halides", "design": {"metal": "Ni(111)", "substrate": "BaO(110)"}, "interface": "Ni(111) on BaO(110) (rock salt structure)", "metal_structure": "fcc", "model": "A clean film on a clean face, at 0 K. It is strained to a common cell with at least six of its atoms to a layer, and never to a smaller one or a multiple of that, even where the two lattices match, so it usually meets the face at many different sites. The work of adhesion is the work to part them, or twice the metal's surface energy if that is less. The contact angle follows from it by the Young–Dupré equation.", "method": "r²SCAN+rVV10 with PAW at 450 eV, in the DFT code. The learned potential PET-MAD searched for the face's reconstruction and the film's placing, and DFT relaxed the lowest that it found, with the ceramic's lower half held and the film's outer layers rigid. There is no dipole correction. Each material's crystal and surface energy, and an insulator's band edges, were calculated once beforehand, and aren't among this design's timed runs.", "check_against_measurements": {"summary": "The work of adhesion was compared with published wetting, mostly read at second hand (Harding 1970, Ogino 1973, Li 1992, Gladkikh 2015, and others). Nearly all is of liquid drops, whose works were divided by 0.78, the median ratio of the liquids' measured tensions to the calculated surface energies. On 46 pairs, changes were 0.73 J/m² off, against 0.84 for predicting none, but changes of substrate alone were no better than predicting none, and Fe, Co and Ni on silica came out about 1 J/m² too low. So the least change is supported only for a change of metal. A single contact angle, fitted to all pairs, does better, at 0.60. Pairs that reacted in the laboratory were left out, though some are allowed here, such as Ti on MgO. The angle was not scored, and the height and the barrier are unchecked. Three pairs that were found later, on Y₂O₃ and BaTiO₃, were missed by 0.4 to 0.6 J/m², and leave those figures nearly as they are. Only 16 of the listed crystals were compared, so the rest are unchecked, as are films of Sb, Bi and compounds.", "properties": {"work of adhesion": {"bar": "missed, with an error in a change of 0.73 J/m² where at most 0.45 was allowed, and 73% of signs right where 80% were needed", "least_change_taken_as_resolved": "0.8 J/m²"}}, "failed": {"a work of adhesion's change between two substrates": "an error in a change of 0.68 J/m², against a bar of 0.45 and 0.60 for predicting no change"}}, "warnings": ["A barrier below about 1 eV may be no barrier at all, since r²SCAN's Fermi level stops near its own conduction edge, which lies up to 0.8 eV below HSE06's.", "The pair was screened for reactions by a potential with no spin, which can miss this metal's."], "work_of_adhesion_J_per_m2": 1.31, "work_to_part_J_per_m2": 1.31, "work_to_part_before_sides_relax_J_per_m2": 2.26, "work_to_part_by_PET_MAD_J_per_m2": 1.11, "given_back_as_sides_relax_J_per_m2": {"film": 0.4, "ceramic": 0.56}, "contact_angle_degrees": 118, "metal_surface_energy_J_per_m2": 2.47, "ceramic_surface_energy_mean_of_both_faces_J_per_m2": 1.03, "first_layer_above_highest_ceramic_atom_angstrom": 1.45, "first_layer_to_nearest_ceramic_atom": {"Ni–Ba": {"least_angstrom": 2.69, "mean_angstrom": 3.14, "film_atoms": 16, "film_atoms_near_the_least": 6, "near_means_within_angstrom": 0.35}, "Ni–O": {"least_angstrom": 1.96, "mean_angstrom": 2.83, "film_atoms": 16, "film_atoms_near_the_least": 6, "near_means_within_angstrom": 0.35}}, "in_the_top_angstrom_of_a_cell_of_the_bare_face": "1 Ba and 1 O", "area_angstrom2": 86.1, "film_principal_strains": [0.0451, -0.0103], "angle_as_laid_between_film_shortest_in_plane_bond_and_face_shortest_repeat_degrees": 15.8, "k_mesh": [4, 2, 1], "electron_barrier_with_HSE06_edges_eV": 0.62, "ceramic_HSE06_gap_on_its_mesh_eV": 3.27, "barrier_range_over_the_middle_atoms_eV": 0.9, "barrier_definition": "The bulk's HSE06 conduction edge, lined up on the electrostatic potential at the slab's middle atoms, less the slab's r²SCAN+rVV10 Fermi level. The range is the span of those atoms' line-ups. That span is between single sites of a thin, relaxed slab, and isn't the mean's error. In 173 test designs the innermost atoms alone moved the mean by at most about 0.25 eV.", "bulk_HSE06_and_r2SCAN_edges_seconds_on_16_CPUs": 16, "structure_relaxed_by_PET_MAD": {"cell_angstrom": [[3.902, 5.518, 0.0], [-11.705, 5.518, 0.0], [0.0, 0.0, 26.916]], "elements": ["Ba", "Ba", "Ba", "Ba", "O", "O", "O", "O", "Ba", "Ba", "Ba", "Ba", "O", "O", "O", "O", "Ba", "Ba", "Ba", "Ba", "O", "O", "O", "O", "Ba", "Ba", "Ba", "Ba", "O", "O", "O", "O", "Ba", "Ba", "Ba", "Ba", "O", "O", "O", "O", "Ni", "Ni", "Ni", "Ni", "Ni", "Ni", "Ni", "Ni", "Ni", "Ni", "Ni", "Ni", "Ni", "Ni", "Ni", "Ni", "Ni", "Ni", "Ni", "Ni", "Ni", "Ni", "Ni", "Ni", "Ni", "Ni", "Ni", "Ni", "Ni", "Ni", "Ni", "Ni", "Ni", "Ni", "Ni", "Ni", "Ni", "Ni", "Ni", "Ni", "Ni", "Ni", "Ni", "Ni", "Ni", "Ni", "Ni", "Ni", "Ni", "Ni", "Ni", "Ni", "Ni", "Ni", "Ni", "Ni", "Ni", "Ni", "Ni", "Ni", "Ni", "Ni", "Ni", "Ni"], "positions_angstrom": [[-5.854, 8.338, 5.5], [-5.854, 2.82, 5.5], [1.949, 2.82, 5.5], [-1.952, 2.82, 5.5], [-5.854, 5.201, 5.7], [-1.952, 5.201, 5.7], [-9.756, 5.201, 5.7], [1.949, 5.201, 5.7], [-7.805, 5.526, 7.325], [-3.903, 5.526, 7.325], [-0.001, 0.008, 7.325], [-0.001, 5.526, 7.325], [-7.805, 8.262, 7.235], [-3.903, 8.262, 7.235], [-0.002, 2.745, 7.235], [-3.903, 2.745, 7.235], [-5.852, 8.277, 9.32], [-5.852, 2.759, 9.32], [1.951, 2.759, 9.32], [-1.951, 2.759, 9.32], [-5.852, 5.518, 9.32], [-1.951, 5.518, 9.32], [-9.754, 5.518, 9.32], [1.951, 5.518, 9.32], [-7.686, 5.535, 11.224], [-3.83, 5.501, 11.448], [-0.109, 0.002, 11.182], [-0.082, 5.512, 11.294], [-7.808, 8.305, 11.209], [-3.893, 8.348, 11.226], [0.015, 2.653, 11.179], [-3.936, 2.761, 11.219], [-5.842, 8.315, 13.023], [-5.866, 2.795, 13.085], [1.924, 2.855, 13.041], [-1.969, 2.632, 13.03], [-5.816, 5.684, 13.134], [-1.855, 5.344, 13.199], [-9.468, 5.545, 14.133], [1.788, 5.456, 13.171], [-2.388, 8.995, 15.657], [0.739, 12.081, 15.511], [0.049, 9.706, 15.511], [-4.118, 10.672, 15.323], [-4.797, 8.253, 15.612], [-1.715, 11.326, 15.02], [-6.558, 10.049, 15.424], [-3.352, 13.124, 15.565], [-8.242, 11.818, 15.504], [-5.022, 14.868, 15.613], [-5.814, 12.413, 15.503], [-9.925, 13.553, 15.673], [-10.524, 11.069, 14.996], [-7.533, 14.262, 15.575], [-12.283, 12.825, 15.545], [-9.218, 16.08, 15.011], [-1.322, 9.982, 17.468], [-2.08, 7.502, 17.48], [1.139, 10.637, 17.417], [-3.04, 11.626, 17.368], [-3.804, 9.273, 17.498], [-0.65, 12.316, 17.438], [-5.48, 10.982, 17.478], [-6.247, 8.585, 17.475], [-7.207, 12.735, 17.459], [-7.903, 10.331, 17.478], [-4.771, 13.387, 17.481], [-8.893, 14.468, 17.507], [-9.683, 11.983, 17.429], [-6.454, 15.152, 17.474], [-11.373, 13.759, 17.509], [-12.067, 11.262, 17.285], [-0.323, 10.94, 19.415], [-1.055, 8.526, 19.415], [-1.786, 6.112, 19.415], [-2.03, 12.664, 19.415], [-2.762, 10.25, 19.415], [-3.493, 7.836, 19.415], [-4.469, 11.974, 19.415], [-5.2, 9.56, 19.415], [-6.176, 13.699, 19.415], [-6.907, 11.285, 19.415], [-7.639, 8.871, 19.415], [-7.883, 15.423, 19.415], [-8.614, 13.009, 19.415], [-9.346, 10.595, 19.415], [-10.321, 14.733, 19.415], [-11.053, 12.319, 19.415], [-2.437, 8.871, 21.416], [0.733, 11.974, 21.416], [0.002, 9.56, 21.416], [-4.144, 10.595, 21.416], [-4.875, 8.181, 21.416], [-1.705, 11.285, 21.416], [-6.582, 9.905, 21.416], [-3.412, 13.009, 21.416], [-8.289, 11.63, 21.416], [-5.119, 14.733, 21.416], [-5.851, 12.319, 21.416], [-9.996, 13.354, 21.416], [-10.728, 10.94, 21.416], [-7.558, 14.044, 21.416], [-12.435, 12.664, 21.416], [-9.264, 15.768, 21.416]]}, "structure_relaxed_by_DFT": {"cell_angstrom": [[3.902, 5.518, 0.0], [-11.705, 5.518, 0.0], [0.0, 0.0, 26.916]], "elements": ["Ba", "Ba", "Ba", "Ba", "O", "O", "O", "O", "Ba", "Ba", "Ba", "Ba", "O", "O", "O", "O", "Ba", "Ba", "Ba", "Ba", "O", "O", "O", "O", "Ba", "Ba", "Ba", "Ba", "O", "O", "O", "O", "Ba", "Ba", "Ba", "Ba", "O", "O", "O", "O", "Ni", "Ni", "Ni", "Ni", "Ni", "Ni", "Ni", "Ni", "Ni", "Ni", "Ni", "Ni", "Ni", "Ni", "Ni", "Ni", "Ni", "Ni", "Ni", "Ni", "Ni", "Ni", "Ni", "Ni", "Ni", "Ni", "Ni", "Ni", "Ni", "Ni", "Ni", "Ni", "Ni", "Ni", "Ni", "Ni", "Ni", "Ni", "Ni", "Ni", "Ni", "Ni", "Ni", "Ni", "Ni", "Ni", "Ni", "Ni", "Ni", "Ni", "Ni", "Ni", "Ni", "Ni", "Ni", "Ni", "Ni", "Ni", "Ni", "Ni", "Ni", "Ni", "Ni", "Ni"], "positions_angstrom": [[-5.854, 8.338, 5.5], [-5.854, 2.82, 5.5], [1.949, 2.82, 5.5], [-1.952, 2.82, 5.5], [-5.854, 5.201, 5.7], [-1.952, 5.201, 5.7], [-9.756, 5.201, 5.7], [1.949, 5.201, 5.7], [-7.805, 5.526, 7.325], [-3.903, 5.526, 7.325], [-0.001, 0.008, 7.325], [-0.001, 5.526, 7.325], [-7.805, 8.262, 7.235], [-3.903, 8.262, 7.235], [-0.002, 2.745, 7.235], [-3.903, 2.745, 7.235], [-5.852, 8.277, 9.32], [-5.852, 2.759, 9.32], [1.951, 2.759, 9.32], [-1.951, 2.759, 9.32], [-5.852, 5.518, 9.32], [-1.951, 5.518, 9.32], [-9.754, 5.518, 9.32], [1.951, 5.518, 9.32], [-7.706, 5.538, 11.287], [-3.846, 5.504, 11.376], [-0.083, 0.001, 11.196], [-0.073, 5.502, 11.284], [-7.794, 8.305, 11.193], [-3.871, 8.346, 11.217], [0.032, 2.659, 11.164], [-3.929, 2.758, 11.186], [-5.819, 8.338, 12.992], [-5.825, 2.738, 13.042], [1.945, 2.862, 13.0], [-1.957, 2.639, 12.982], [-5.803, 5.708, 13.083], [-1.865, 5.334, 13.176], [-9.468, 5.533, 14.016], [1.82, 5.464, 13.1], [-2.4, 8.99, 15.659], [0.747, 12.067, 15.547], [0.03, 9.685, 15.563], [-4.144, 10.664, 15.359], [-4.804, 8.243, 15.638], [-1.719, 11.317, 15.029], [-6.548, 10.044, 15.456], [-3.359, 13.121, 15.596], [-8.262, 11.774, 15.552], [-5.033, 14.862, 15.631], [-5.825, 12.391, 15.509], [-9.948, 13.522, 15.664], [-10.572, 11.053, 15.003], [-7.531, 14.216, 15.592], [-12.309, 12.791, 15.589], [-9.224, 16.01, 15.06], [-1.343, 9.973, 17.51], [-2.086, 7.514, 17.515], [1.113, 10.648, 17.47], [-3.052, 11.642, 17.416], [-3.801, 9.283, 17.53], [-0.652, 12.321, 17.471], [-5.49, 10.983, 17.508], [-6.245, 8.585, 17.512], [-7.209, 12.732, 17.485], [-7.922, 10.323, 17.521], [-4.777, 13.388, 17.514], [-8.904, 14.477, 17.524], [-9.674, 11.993, 17.475], [-6.472, 15.146, 17.506], [-11.362, 13.765, 17.546], [-12.072, 11.294, 17.388], [-0.324, 10.952, 19.471], [-1.055, 8.538, 19.471], [-1.787, 6.124, 19.471], [-2.031, 12.676, 19.471], [-2.762, 10.262, 19.471], [-3.494, 7.848, 19.471], [-4.469, 11.986, 19.471], [-5.201, 9.572, 19.471], [-6.176, 13.71, 19.471], [-6.908, 11.296, 19.471], [-7.639, 8.882, 19.471], [-7.883, 15.435, 19.471], [-8.615, 13.021, 19.471], [-9.346, 10.607, 19.471], [-10.322, 14.745, 19.471], [-11.053, 12.331, 19.471], [-2.437, 8.882, 21.472], [0.733, 11.986, 21.472], [0.002, 9.572, 21.472], [-4.144, 10.607, 21.472], [-4.876, 8.193, 21.472], [-1.706, 11.296, 21.472], [-6.582, 9.917, 21.472], [-3.412, 13.021, 21.472], [-8.29, 11.641, 21.472], [-5.119, 14.745, 21.472], [-5.851, 12.331, 21.472], [-9.996, 13.366, 21.472], [-10.728, 10.952, 21.472], [-7.558, 14.055, 21.472], [-12.435, 12.676, 21.472], [-9.265, 15.78, 21.472]]}, "notes_on_the_results": {"warnings": ["The ceramic's top, from which the height is taken, is at its highest O, and 0.88 Å above the bare face's. Of the atoms in its outer 1 Å, 4 of 4 O have risen by 0.14 to 1.08 Å and 3 of 4 Ba have sunk by 0.14 to 0.16 Å. The rest have kept their heights within 0.1 Å."]}, "run_times": ["search of a film's placings with PET-MAD (104 atoms): 113 s on 16 vCPUs (AMD EPYC).", "r²SCAN+rVV10 relaxation of a slab (104 atoms): 350 s on 60 vCPUs (AMD EPYC).", "r²SCAN+rVV10 relaxation of a slab, 4 runs (40 to 64 atoms): 91 to 1,557 s each on 16 vCPUs (Intel Xeon).", "r²SCAN+rVV10 levels of a slab (104 atoms): 163 s on 60 vCPUs (Intel Xeon)."]}